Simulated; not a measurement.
{"formula": "KP", "space_group": "P2_12_12_1", "property": "vacancy", "of": {"defect": "P vacancy", "site": ["P", "4a", 0.0932, 0.5796, 0.5278], "charge": 0}, "method": {"name": "r²SCAN+rVV10 supercell, relaxed in a fixed cell", "program": "dft", "known_error": "In 25 pure metals the vacancy's energy was 0.3 eV from the measured one on average and up to 1.1 eV off, and five vacancies other than O's in compounds with a gap were 0.2 to 1.1 eV too low; no alloy or metallic compound was checked, and of magnetic compounds only two oxides, whose O vacancies were 0.3 and 0.9 eV too high."}, "notes": ["It is in a supercell of 64 atoms that repeats every 12.9 Å.", "In the compound the chemical potential of P is at most its element's, and wherever it is lower, the vacancy costs less by as much.", "Only the neutral defect was calculated, though in a crystal with a gap a charged one may cost less.", "An element's sites are numbered in the order in which the structure lists them.", "The remaining notes are on the crystal's structure and ground state.", "The gap in r²SCAN+rVV10 is typically 20 to 30% too narrow, by our tests."], "caution": "The crystal's structure or ground state is in some doubt; see the notes after the results.", "values": {"formation_energy_with_its_atom_put_in_its_element_eV": 1.72, "the_same_with_no_atom_moved_eV": 1.97, "element_as": "black P (space group Cmce; measured enthalpies usually start from red P or else from white P, which lies higher)", "change_of_net_moment_muB": 1.0}, "structure": {"cell": {"a": 6.002, "b": 6.465, "c": 11.217}, "sites": [["K", "4a", 0.0995, 0.1185, 0.4146], ["K", "4a", 0.1697, 0.3409, 0.7782], ["P", "4a", 0.0932, 0.5796, 0.5278], ["P", "4a", 0.1705, 0.186, 0.1032]], "relaxed_in": "r²SCAN+rVV10", "starting_structure": "a measured one from the Crystallography Open Database"}, "ground_state": {"method": "r²SCAN+rVV10", "program": "dft", "energy_above_hull_meV_per_atom": 0, "magnetic_order": "none"}, "notes_on_the_results": {"notes": ["Of the sites that DFT relaxed, the cheapest is P1.", "Relaxing moves the nearest atoms: 2 P by 0.15 Å outwards on average.", "The crystal's gap in r²SCAN+rVV10 is 1.37 eV, and the vacancy leaves 1.0 empty states in it, about 0.6 eV above the valence band. Its filled levels lie up to about 0.1 eV above the valence band.", "A learned potential (PET-OMat) gave DFT its first guesses. It also pushed the atoms around this vacancy to look for other minima, and the lowest that it reached in that way led DFT to the same energy as another starting structure. From the undistorted crystal, DFT reached the same energy. Also relaxed: P2, 0.10 eV higher (its largest move is K's 0.49 Å).", "The remaining notes are on the crystal's structure and ground state.", "Only estimates put some other structures of this formula higher, so one may still be lower. They rest partly on stored DFT results in the DFT code's r²SCAN, shifted by a fit to the scale of the DFT code's r²SCAN+rVV10, and partly on a structure that a learned potential relaxed, and DFT didn't."]}, "run_times": {"this_property": ["The learned potential PET-OMat, relaxations of a supercell with a vacancy (63 atoms, 2 defect positions): 51 s on 16 vCPUs (AMD EPYC).", "r²SCAN+rVV10 relaxation in a fixed cell, 13 runs (4 k-points): from 19 s (64 atoms, 5 steps) to 61 s (63 atoms, spin-polarised, 5 steps) on 16 vCPUs (AMD EPYC), summing to 7.2 min.", "r²SCAN+rVV10 single point, 17 runs: from 7 s (16 atoms, 108 k-points) to 2.2 min (63 atoms, 3×3×3 k-mesh, spin-polarised) on 16 vCPUs (AMD EPYC), summing to 11 min.", "r²SCAN+rVV10 single point (16 atoms, 16 k-points): 12 s on 4 vCPUs (AMD EPYC).", "Together these used 5.0 vCPU-hours.", "Its runs, timed or not, include those on the perfect crystal, but not any shared ones behind its element's energy."]}}